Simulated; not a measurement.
{"material": "amorphous Sb₄₈In₂₀Se₃₂", "family": "infrared chalcogenide glasses", "design": {"base": "Sb", "second": "In", "second_percent": 20, "third": "Se", "third_percent": 32, "fourth": null, "fourth_percent": 0}, "nominal_atomic_percent": {"In": 20.0, "Sb": 48.0, "Se": 32.0}, "method": "A learned potential (a NEP) cooled 6 melts of about 100 atoms (starting temperature 1200 K) at 0.7 to 6.3 K/ps, under 0.3 GPa, and another, PET-MAD, annealed them. r²SCAN+rVV10 then relaxed each glass's atoms and volume at 0 K. The melts were cooled under a load, which was chosen to bring six trial glasses near their measured densities. So fast a quench leaves more disorder than a real glass has, and the composition may really crystallise or unmix. The cells were relaxed in r²SCAN+rVV10 at one k-point, without spin, first by VASP and then more tightly by our DFT code, which moved a cell's atoms by up to 1.05 Å. The density, the neighbours, the spectrum and HSE06's levels are our DFT code's, of the cells as it left them. The moduli, the formation energy and any dielectric constant are VASP's, of the cells as VASP had left them. A cell counts as relaxed if no force is over 0.15 eV/Å. A learned potential proposes how the ions follow a strain or a field, and directions in which it slides are pinned. That can leave one cell's modulus a fifth too high. The moduli are Voigt's averages, an upper bound. Neighbours are counted within 0.4 Å of the sum of their covalent radii but not across four-membered rings, and their means are over the atoms. The mean bond length averages each kind of bond's median. The formation energy is from the elements' crystals and molecules, whose runs had their own cutoff and k-meshes, with no correction. The electrons' responses are plain r²SCAN's. The spectrum is our DFT code's, of independent electrons on a 2×2×2 mesh, with the empty bands raised by HSE06's shift. Tauc's line is fitted where α is 100,000 to 400,000 per cm. The index is at 1550 nm, from that spectrum alone. The index leaves out the defects' absorption, below the Tauc gap or under 0.25 eV in r²SCAN. A nearly gapless cell's index can be a fifth from the others'. In plain r²SCAN the mean gap of the cells is 0.37 eV at Γ, but 0.10 eV on the spectrum's mesh, so a gap at Γ can overstate a cell's band gap.", "check_against_measurements": {"summary": "Against measurements on chalcogenide films and glasses, this method's mean error, and its root-mean-square error in a change, were: density 3% low and 4% (32 cases, and 1 with no value); Young's modulus 14% low and 20% (32 cases); index 7% high and 11% (18 cases); dielectric constant κ 4% high and 24% (8 cases, and 2 with no value); Tauc gap 22% low and 29% (27 cases). Over amorphous materials of all sorts, they were 1% high and 2% for 50 bond lengths, and 1% high and 13% for 53 coordination numbers. Between like materials the Tauc gap did no better than predicting no change. There were too few cases to judge dielectric constant κ. No formation energy or thermal conductivity was compared. The check didn't have our DFT code's relaxation, spectra and levels, so the errors with those are untested.", "properties": {"density": {"bar": "met", "least_change_taken_as_resolved": "10%"}, "Young's modulus": {"bar": "missed, with an error in a change of 20%, against a bar of 13% and 44% for predicting no change", "least_change_taken_as_resolved": "22%"}, "refractive index": {"bar": "missed, with an error in a change of 11%, against a bar of 3.5% and 22% for predicting no change", "least_change_taken_as_resolved": "13%"}, "mean bond length": {"bar": "missed, with an error in a change of 2.7% among films, against a bar of 2% and 22% for predicting no change", "least_change_taken_as_resolved": "4%"}, "mean coordination number": {"bar": "missed, with an error in a change of 13% (15% among films), against a bar of 10% and 69% for predicting no change", "least_change_taken_as_resolved": "17%"}}, "failed": {"Tauc gap, between like materials": "an error in a change of 29%, against a bar of 9% and 24% for predicting no change"}}, "density_g_per_cm3": {"mean": 5.903, "standard_error": 0.021, "cells": 6}, "youngs_modulus_gpa": null, "refractive_index": {"mean": 4.86, "standard_error": 0.037, "cells": 6}, "tauc_gap_ev": {"mean": 0.288, "standard_error": 0.082, "cells": 6}, "mean_coordination": {"mean": 3.297, "standard_error": 0.032, "cells": 6}, "mean_bond_length_angstrom": {"mean": 2.791, "standard_error": 0.006, "cells": 6}, "formation_energy_ev_per_atom": {"mean": -0.174, "standard_error": 0.006, "cells": 6}, "reuss_lower_bound_on_youngs_modulus_gpa": null, "neighbours": {"In": {"In": {"number": 0.067, "median_distance_angstrom": 2.96}, "Sb": {"number": 1.25, "median_distance_angstrom": 2.905}, "Se": {"number": 2.842, "median_distance_angstrom": 2.71}}, "Sb": {"In": {"number": 0.521, "median_distance_angstrom": 2.905}, "Sb": {"number": 2.146, "median_distance_angstrom": 2.904}, "Se": {"number": 0.642, "median_distance_angstrom": 2.654}}, "Se": {"In": {"number": 1.776, "median_distance_angstrom": 2.71}, "Sb": {"number": 0.964, "median_distance_angstrom": 2.654}}}, "spectrum": {"note": "Near and below the gap it includes the defect states that so fast a quench leaves. There one cell's transition can dominate, and so coarse a mesh can exaggerate it. Points that those lowest transitions dominate are left out.", "photon_energy_ev": [0.8, 1.3, 1.8, 2.3, 2.8, 3.3], "epsilon_2": [12.185, 14.485, 17.069, 18.441, 18.181, 16.338]}, "each_cells_hse06_gap_between_levels_at_gamma_ev": [0.352, 0.523, 0.647, 0.407, 0.549, 0.547], "hse06_shift_of_the_spectrum_ev": 0.199, "each_cells_refractive_index": [4.765, 4.792, 5.001, 4.863, 4.908, 4.895], "notes_on_the_results": {"why_null": "Values of youngs_modulus_gpa and reuss_lower_bound_on_youngs_modulus_gpa that aren't known to be sound are left out.", "remarks": ["5 of the 6 melts showed Bragg peaks at first, and ended amorphous only when cooled again, faster.", "Cell 1 gave no response to a field. As VASP had left it, its gap in r²SCAN is under 0.25 eV, which is too narrow for a finite field.", "Cell 2 gave no response to a field. As VASP had left it, its gap in r²SCAN is under 0.25 eV, which is too narrow for a finite field.", "Cell 3 gave no response to a field. As VASP had left it, its gap in r²SCAN is under 0.25 eV, which is too narrow for a finite field.", "Cell 4 gave no response to a field. As VASP had left it, its gap in r²SCAN is under 0.25 eV, which is too narrow for a finite field.", "HSE06's highest filled and lowest empty levels at Γ may be a defect's.", "HSE06's shift is how much further apart it puts the six levels on each side of the gap, on average, than r²SCAN does.", "Tauc's line is fitted to the cells' mean r²SCAN spectrum of independent electrons, raised by HSE06's shift, where α is 100,000 to 400,000 cm⁻¹.", "The cells that have a spectrum have a mean density of 5.903 g/cm³.", "These cells' mean spectrum absorbs at the index's wavelength (α is about 100,000 cm⁻¹), so that figure is the real part."]}, "run_times": ["melt and quench on a learned NEP in LAMMPS, and an anneal on PET-MAD-S 1.6, 6 runs (100 atoms): 718 to 1,054 s each on 4 vCPUs (Intel Xeon).", "r²SCAN+rVV10 relaxation in our DFT code, 6 runs (100 atoms): 172 to 511 s each on 8 vCPUs (AMD EPYC, Intel Xeon).", "r²SCAN optical spectrum and HSE06 levels in our DFT code, 6 runs (100 atoms): 118 to 199 s each on 16 vCPUs (AMD EPYC, Intel Xeon)."]}